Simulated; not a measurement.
{"formula": "Cs2H2F", "space_group": "C2/m", "property": "relaxed structure and formation energy", "method": {"name": "r²SCAN+rVV10", "program": "dft"}, "notes": ["A learned potential took the relaxation's first steps, and DFT finished it. No distortion of lower symmetry was looked for, except any that an order of spins or orbitals brings, so the crystal may be unstable against one.", "The hull is built from a list of measured and predicted phases of these elements, in the same method. Most of those were relaxed by a learned potential and then loosely by DFT, which in a few left the potential's cell as it was.", "The formation energy leaves out zero-point energy, which matters with so much hydrogen.", "A label such as Cs1 counts that element's sites, in the structure's order.", "The formation energy is relative to bcc Cs, H₂ molecules and F₂ molecules.", "Our list of phases has no other structure of this formula, so none was compared.", "The gap in r²SCAN+rVV10 is typically 20 to 30% too narrow, by our tests."], "structure": {"cell": {"a": 15.567, "b": 4.276, "c": 9.62, "beta": 126.68}, "sites": [["Cs", "4i", 0.0912, 0, 0.4209], ["Cs", "4i", 0.2036, 0, 0.1234], ["H", "4i", 0.3349, 0, 0.6922], ["H", "4i", 0.4765, 0, 0.9512], ["F", "4i", 0.1403, 0, 0.7693]], "relaxed_in": "r²SCAN+rVV10", "before_relaxation": {"source": "a calculated one from the Alexandria database", "space_group": "C2/m", "cell": {"a": 15.767, "b": 4.424, "c": 9.925, "beta": 126.46}, "sites": [["Cs", "4i", 0.0938, 0, 0.4224], ["Cs", "4i", 0.2067, 0, 0.1259], ["H", "4i", 0.3369, 0, 0.6931], ["H", "4i", 0.477, 0, 0.9525], ["F", "4i", 0.1401, 0, 0.7722]]}}, "values": {"formation_energy_eV_per_atom": -1.225, "energy_above_hull_meV_per_atom": 64, "cohesive_energy_eV_per_atom": 2.65, "band_gap_eV": 2.55, "gap_is_direct": false, "least_direct_gap_eV": 2.79, "density_g_per_cm3": 3.71, "volume_Å3_per_atom": 25.67, "magnetic_order": "none", "dimensions_of_bonding": 3, "is_polar": false, "nearest_neighbours_Å": {"H–H": 0.77, "Cs–F": 2.91}, "neighbours": {"Cs1": "2 F at 2.91 and 2.96 Å (F–Cs–F 96°) and 3 H (2 at 2.93 and 1 at 3.06 Å)", "Cs2": "3 F (2 at 2.92 and 1 at 2.93 Å) and 4 H (2 at 3.06 and 2 at 3.25 Å)", "H1": "1 H at 2.12 Å and 5 Cs (2 at 2.93 and 3 at 3.06 Å)", "H2": "1 H at 0.77 Å and 2 Cs at 3.25 Å", "F": "5 Cs at 2.91 to 2.96 Å"}, "shortest_distances_of_other_pairs_Å": {"Cs–Cs": 3.94}, "lowest_mixture_of_other_formulas": [{"formula": "CsF", "space_group": "Fm-3m", "share_of_atoms": 0.4, "formation_energy_eV_per_atom": -2.919, "structure_is_from": "the Materials Project"}, {"formula": "CsH", "space_group": "Pm-3m", "share_of_atoms": 0.4, "formation_energy_eV_per_atom": -0.3, "structure_is_from": "the Materials Project"}, {"formula": "H2", "space_group": "I4/mmm", "share_of_atoms": 0.2, "formation_energy_eV_per_atom": -0.004, "structure_is_from": "the Materials Project"}], "energy_above_that_mixture_meV_per_atom": 64}, "notes_on_the_results": {"notes": ["The CsH in the mixture lies 7 meV per atom below a measured form, which is in space group Fm-3m (COD 9008622).", "The relaxed crystal is itself among the listed phases, one from Alexandria.", "No moments survive from a start with parallel spins.", "The band gap is indirect, from a point near k = (0, 0.2, 0.5) to the zone-boundary point k = (1, 0, −0.5). The least direct gap lies at the zone-boundary point k = (1, 0, −0.5). Here k is in the reciprocal axes of the conventional cell."], "on_the_method": {"known_error": "On compounds with a large volume per atom in our tests, it missed measured formation enthalpies by 0.06 eV per atom and volumes by 1.7% on average. Its competing phases and elements may have used any of our builds. Put on one zero, their energies agreed within 0.13 meV per atom in nine of ten, but about one magnetic run in fifty ended in another state."}}, "run_times": {"relaxation_and_ground_state": ["The learned potential PET-MAD, first guess at the structure, which DFT may not use (10 atoms): 11 s on 4 vCPUs (Intel Xeon).", "r²SCAN+rVV10 single point (10 atoms, 40 k-points, spin-polarised): 12 s on 4 vCPUs (Intel Xeon).", "r²SCAN+rVV10 relaxation, 2 runs (10 atoms): 9 s (160 k-points, 2 steps) and 14 s (40 k-points, 9 steps) on 16 vCPUs (Intel Xeon).", "r²SCAN+rVV10 single point with band energies (10 atoms, 40 k-points, bands at 101 k-points): 6 s on 16 vCPUs (Intel Xeon).", "r²SCAN+rVV10 single point with band energies, 2 runs (10 atoms, 40 k-points): 11 s (bands at 33 k-points) and 15 s (bands at 17 k-points) on 4 vCPUs (Intel Xeon).", "Together these used 11 vCPU-minutes."]}}